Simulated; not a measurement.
{"film": "amorphous InGaZnO₄ of low density (4.75 g/cm³)", "defect": "one H in an oxygen vacancy", "method": "Plane-wave PAW DFT in VASP 6.6.1, with the potentials In_d, Ga_d_GW, Zn, O and H, at 450 eV, in a periodic amorphous cell of about 72 metal atoms, made self-consistent at the one k-point (¼, ¼, ¼). Each run begins with a rough one in PBEsol, which in a charged cell gives a BRMIX warning, as it starts from neutral atoms. Every run is a single point at a structure that r²SCAN relaxed in our DFT code, in a cell that a learned potential had quenched. A defect's structure is a minimum from a search about one site. It needn't be the lowest there, nor its charge the stable one. The cell has one defect for about 100 O, and a uniform background cancels any charge. Its O are matched to the perfect film's by the least movement, which also names any vacant site, and a distance from the defect is from the nearest of that site and its H. r²SCAN and LAK are meta-GGAs, and HSE06 is a screened hybrid. A shift is a core electron's binding energy, as XPS sees it, less its element's mean in the perfect cell. An initial-state shift has no hole, and is that of the depth of r²SCAN's 1s level, for the metals too. A shift with the hole comes from the cost in total energy of taking an electron from one atom's O 1s, In 3d, Ga 2p or Zn 2p shell and out of the cell, while the valence electrons relax, without spin, and the atoms and the other core electrons are held. That cost less the 1s level's depth is set against its mean over eight O, or two atoms of that metal, drawn at random from the perfect cell, and the difference is added to the initial-state shift. A defect's cell is aligned with the perfect one on the levels of the half of the atoms that lie furthest from the defect. The atoms described are any hydroxyl's O, the nearest metal to any H on metal and, where electrons are trapped, the nearby metal or pair of metals whose spheres gain most s electrons in r²SCAN. Beside an H, those must also match the metals that hold the electrons in our DFT code. If that leaves no O or no metal, the most changed one is added, which is that within 4 Å whose 1s level the defect moves most, up or down. In, Ga and Zn count as bonded to O within 2.65, 2.35 and 2.5 Å, and to H within 2.45, 2.2 and 2.25, and H to O within 1.3.", "film's_making": "The film is modelled by 8 cubic, periodic and stoichiometric cells of 168 atoms, with no surface and no hydrogen of their own. A learned potential cooled each from a melt, at 10 K/ps from 1,900 to 700 K, in a swollen box that it then released, which left it less dense, with wider voids. r²SCAN relaxed the cells to zero pressure, though a cube keeps a shear stress of about 1 GPa, and aged them: it put a vacancy (neutral, and +2) or a proton at each O, or a hydride beside each metal atom, relaxed, undid that and relaxed again, and kept any form that was over 0.04 eV lower with no O–O or metal–metal bond. A wider search can still find lower ones. A sputtered or ALD film isn't made so, and its structure may differ.", "known_errors": "An initial-state shift can have the wrong sign beside a defect: in our first 450 or so defects, r²SCAN's hole added 0.4 to 1.0 eV at a hydroxyl, and took 0.3 to 1.0 eV from a metal with trapped electrons, 0.2 ± 0.1 from a hydride's metal and 0.1 ± 0.2 from an O beside a vacancy. Beside a charged defect that was alone, with no free carriers, the shifts would be roughly 0.2 eV higher for each positive charge and lower for each negative one, which can be 100% of them, and that isn't added. The few drawn atoms leave the zero of the shifts with a hole unsure by about 0.04 eV, or 8% of a shift of 0.5 eV. In five defects' cells, a cutoff of 600 eV or four k-points moved r²SCAN's shifts by at most 0.01 eV, or 2% of their mean size. Between gases, such shifts were within about 5% of those of PySCF with all electrons, though each metal had only two or three gases. No larger cell was tried, and no second code has repeated a film.", "lab_check": "Against hydroxyls' measured O 1s shifts in eight crystalline hydroxides and oxyhydroxides, r²SCAN's were 14% (0.16 eV) off on average, mostly too small, which passes our bar of 25%. LAK's and HSE06's were 12% off. In amorphous InGaZnO₄, ZnGa₂O₄ and ZnAl₂O₄, seven separations of O 1s from a metal's line, less the same in that metal's own oxide, were 92% (0.23 eV) off in r²SCAN, which misses that bar, though the sources themselves scatter by 0.1 to 0.3 eV. The shifts of metal–metal bonds in GaSe and InSe had the right sign and were 33% too small, but are too few for a test. No shift at a vacancy or a hydride was checked.", "series": "XPS shifts: single H atoms in oxygen vacancies in amorphous InGaZnO₄ of low density (4.75 g/cm³)", "cell": {"name": "cell 6, site 84", "atoms_with_no_defect": "In24 Ga24 Zn24 O96", "side_Å": 13.84, "film's_density_g/cm³": 4.75}, "charge": "+1", "hydrogen_is": "H on metal", "metals_about_the_vacant_site_in_the_perfect_film": "InGa2Zn", "atoms_within_4_Å_of_the_defect_or_described_below,_by_their_numbers_in_this_cell,_xyz_in_Å": "the vacant site: 0.02 0.31 -0.30; H 167: 0.00 0.00 0.00; Ga 35: -1.14 -0.83 0.72; Ga 28: 1.61 -0.43 -1.63; In 14: 1.49 1.70 0.87; O 158: 0.53 0.58 -2.59; Zn 61: -1.85 1.97 -0.12; O 81: -0.50 2.25 1.37; O 115: 2.65 0.31 -0.19; O 159: -2.51 0.47 0.98; O 166: 0.91 -2.19 -1.45; O 103: -0.63 -1.51 2.33; O 140: -1.85 -2.20 -0.25; O 142: 1.39 2.81 -1.02; Ga 26: 0.24 2.34 -2.43; O 100: 1.79 0.38 2.58; O 83: -1.46 2.82 -1.82; Zn 58: -0.27 -3.38 -0.53; Ga 25: 0.45 -0.55 3.46; In 8: -1.83 1.55 2.95; O 144: 0.81 -3.68 1.12", "atoms": [{"line": "O 1s of atom 115", "is": "the most changed O within 4 Å", "neighbours_(and_how_many_O_each_metal_has)": "Ga at 1.86 Å (4 O), Ga at 1.92 Å (4 O), In at 2.10 Å (5 O)", "from_the_defect_Å": 2.63, "in_the_perfect_film": "Ga at 1.83 Å (4 O), Ga at 1.96 Å (5 O), In at 2.10 Å (6 O)", "moved_from_there_Å": 0.12, "initial-state_shift_in_r²SCAN_eV": 0.44, "of_which_the_change_from_the_perfect_film_eV": 0.56, "shift_with_the_hole_eV": {"r²SCAN": 0.55, "LAK": 0.55, "HSE06": 0.59}}, {"line": "Ga 2p of atom 35", "is": "the nearest metal to an H on metal", "neighbours": "O at 1.82, 1.82 and 1.91 Å; H at 1.58 Å; nearest metal Zn at 2.96 Å", "from_the_defect_Å": 1.58, "in_the_perfect_film": "O at 1.82, 1.83, 1.84 and 1.91 Å; nearest metal Zn at 2.86 Å", "moved_from_there_Å": 0.11, "initial-state_shift_in_r²SCAN_eV": 0.32, "of_which_the_change_from_the_perfect_film_eV": 0.26, "shift_with_the_hole_eV": {"r²SCAN": 0.18, "LAK": 0.18, "HSE06": 0.18}}], "other_atoms_within_4_Å": {"columns": "the atom (and its neighbours), its distance from the defect in Å, its initial-state shift in r²SCAN, and the change in that from the perfect film, in eV", "rows": ["Ga 28 (4 O, was 5 O) 2.20 -0.15 0.17", "In 14 (5 O and 1 H, was 6 O) 2.34 0.30 0.57", "O 158 (Ga2, was Ga2Zn) 2.36 -0.98 -0.30", "Zn 61 (4 O, was 5 O) 2.51 0.66 0.37", "O 81 (In3Zn) 2.61 0.41 0.32", "O 159 (InGaZn2) 2.73 0.95 0.24", "O 166 (Ga2Zn) 2.78 -0.22 0.10", "O 103 (InGa2) 2.85 -0.03 0.02", "O 140 (Ga2Zn) 2.89 0.33 0.02", "O 142 (InGa2) 2.93 -0.04 0.21", "Ga 26 (4 O) 2.95 -0.35 -0.01", "O 100 (In2Ga) 3.17 0.32 0.17", "O 83 (InGaZn2) 3.29 0.55 0.06", "Zn 58 (4 O) 3.43 -0.18 0.01", "Ga 25 (4 O) 3.53 -0.01 0.09", "In 8 (5 O) 3.80 0.30 0.13", "O 144 (InGaZn) 3.94 -0.07 0.05"]}, "initial-state_shifts_in_r²SCAN_of_the_cell's_95_O": {"mean_change_from_the_perfect_film_of_the_11_within_4_Å_eV": 0.13, "greatest_eV": {"here": 1.14, "at_the_same_sites_in_the_perfect_film": 1.05}, "number_over_+0.8_eV": {"here": 3, "at_the_same_sites_in_the_perfect_film": 2}}, "rough_addition_to_the_shifts_beside_the_defect_if_it_were_alone,_with_no_background_or_free_carriers,_as_a_point_charge_in_the_film's_calculated_static_permittivity_eV": 0.3, "mean_seconds_for_one_hole_on_16_vCPUs,_with_the_last_two_starting_from_r²SCAN's_orbitals": {"the start in PBEsol": 266, "r²SCAN": 456, "LAK": 537, "HSE06": 2815}, "run_times": ["r²SCAN ground state, with core levels and field gradients, in VASP, 2 runs (168 atoms): 708 to 1,453 s each on 16 vCPUs (AMD EPYC, Intel Xeon).", "single points with a core hole in r²SCAN, then LAK, then HSE06, in VASP, 2 runs (168 atoms): 3,969 to 4,184 s each on 16 vCPUs (Intel Xeon).", "LAK ground state, with core levels and field gradients, in VASP (168 atoms): 1,105 s on 16 vCPUs (AMD EPYC).", "HSE06 ground state, with core levels and field gradients, in VASP (168 atoms): 3,648 s on 16 vCPUs (AMD EPYC)."]}